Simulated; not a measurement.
{"formula": "InGeWO6", "space_group": "P4_2nm", "property": "effective masses", "method": {"name": "r²SCAN+U without spin–orbit coupling or phonons, as the bare bands' conductivity masses, averaged over each edge's carriers at 300 K", "program": "The DFT code and BoltzTraP2 26.3.1"}, "notes": ["A carrier's mass is the harmonic mean over directions.", "The distance to the next band is the least at one k-point, among the states within 0.1 eV of the edge.", "Spin–orbit coupling on its heavy atoms can change the masses markedly.", "The moments are held in their order, which a real crystal may have lost at 300 K. Another order, even of nearly the same energy, can halve or double a heavy mass.", "These masses can depend strongly on the U, and with the same U two codes differed by a quarter in one of our tests. Real carriers in such a crystal may hop as small polarons, which are left out.", "Coordinates of k are in the reciprocal axes of the conventional cell.", "The remaining notes are on the crystal's structure and ground state.", "The gap in r²SCAN+U may be too narrow, but a U on Mo or W can also open a gap in a crystal that is really a metal.", "The magnetic orders were compared without spin–orbit coupling, which is strong on W, and can change which is lowest.", "r²SCAN+U can choose the wrong magnetic order, or give one to a crystal that really has none.", "A U can give moments to a compound with one d electron that really has none, as it does the metal SrVO₃, and VO₂, whose ions really pair."], "caution": "Some of these results are doubtful; see the notes after them.", "structure": {"cell": {"a": 4.609, "c": 9.372}, "sites": [["In", "2a", 0, 0, 0], ["Ge", "2a", 0, 0, 0.3343], ["W", "2a", 0, 0, 0.6657], ["O", "4c", 0.1799, 0.1799, 0.4962], ["O", "4c", 0.2047, 0.2047, 0.1841], ["O", "4c", 0.2117, 0.2117, 0.825]], "relaxed_in": "r²SCAN+U (U = 3 eV on W)", "starting_structure": "a calculated one from the Alexandria database"}, "values": {"electron_mass_mₑ": 2.1, "electron_masses_by_direction_mₑ": {"in the ab plane": 1.5, "along c": 15}, "electron_density_of_states_mass_mₑ": 5.0, "effective_density_of_conduction_states_at_300_K_per_cm3": 2.8e+20, "conduction_bottom_at": "near k = (0.31, 0.31, 0.5)", "distance_to_the_next_conduction_band_of_its_spin_eV": 0.13, "hole_mass_mₑ": 4.2, "hole_masses_by_direction_mₑ": {"in the ab plane": 3.5, "along c": 6.7}, "hole_density_of_states_mass_mₑ": 9.5, "effective_density_of_valence_states_at_300_K_per_cm3": 7.3e+20, "valence_top_at": "near k = (0.26, 0.26, 0)", "distance_to_the_next_valence_band_of_its_spin_eV": 0.95}, "ground_state": {"method": "r²SCAN+U", "program": "dft", "energy_above_hull_meV_per_atom": 35, "magnetic_order": "antiferromagnetic"}, "notes_on_the_results": {"notes": ["The conduction band comes within 0.02 eV of its bottom at a point near k = (0.3, 0.3, 0.5) too.", "The valence band comes within 0.02 eV of its top at a point near k = (0.26, 0.26, 0) too.", "HSE06 puts the valence top at X, so the holes' masses may differ from these."], "on_the_method": {"known_error": "We have no test on magnets or on bands as narrow as its holes', whose masses depend strongly on the functional and the U, and whose real carriers often hop as small polarons."}}, "run_times": {"this_property": ["r²SCAN+U single point with band energies, 6 runs (18 atoms, 192 k-points, spin-polarised): from 18 s (bands at 2 k-points) to 82 s (bands at 320 k-points) on 16 vCPUs (AMD EPYC), summing to 5.2 min.", "BoltzTraP2, band interpolation and Boltzmann transport (18 atoms, 6 bands, 563 irreducible k-points): 5 s on 4 vCPUs (Intel Xeon).", "Together these used 84 vCPU-minutes."]}}